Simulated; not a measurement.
{"step": "Al(N(CH3)2)(CH3)* → Al(N(CH3)2)* + CH3*", "face": "W(110)", "about": "Part of a network of reactions for the thermal atomic layer deposition of W on itself. The slab was cut from the crystal at rev-vdW-DF2's lattice (a = 3.172 Å), and is 6.7 Å thick, with its lowest 50% of atoms held. In rev-vdW-DF2's tests of this slab with Cl, CO and an adatom, a finer k-mesh than the energies' moved an energy of adsorption by up to 0.04 eV (2.1%), a wider cell (where the site was the same) by 0.010 eV (0.5%), and more held layers by 0.02 eV (0.8%), where the percentages are of those energies' mean size.", "method": "Plane-wave PAW DFT in our DFT code. rev-vdW-DF2 made the structures and vibrations, from starts that learned potentials proposed, and r²SCAN+rVV10, optB88-vdW and RPBE are single points on those structures. optB88-vdW is close kin to rev-vdW-DF2, so their agreement shows little, and RPBE has no dispersion, so it binds large fragments too weakly. A star marks what is adsorbed. Each fragment is alone in its cell on a clean face, where a film that grows is crowded and rough. Energies are electronic, with no zero-point energy unless they say so. The slab is W64, with its lowest 32 atoms held, in a cell of 1.14 nm² by 25 Å, with a dipole correction. Its k-mesh is 3×3 for structures and 3×3 for energies, which are extrapolated from a Gaussian smearing of 0.2 eV. Each energy had a search for lower electronic states. rev-vdW-DF2's also tested for a magnet, and the other methods have spin only where it found one. Wavenumbers are with the slab held still, so by the reduced mass the stretch of a bond to one of its atoms is too low, by up to about half where that atom is much the lighter. Reactants and products are each at their lowest found, and apart, from runs that aren't among those timed here. Atoms count as bonded within 1.22 times the sum of their covalent radii plus 0.1 Å, and hollows of different stacking aren't told apart.", "search": "The learned potential PET-MAD began 18 scans and 40 guesses with the bonds half made, and refined the lowest, which it also tried at 24 other places. Another learned potential climbed from 32 copies of the lowest tops. DFT tried 3 of the lowest paths, and a lower one may exist. Moves between sites and conformers are taken to be faster than the step. One calculator jumped between all these structures, which is the likely cause of any warning on its trajectory's energy.", "known_errors": ["Against 15 barriers of small molecules on Ru, Rh, Ir and NiAl, derived from measurements (three are those of functionals that match molecular beams, one of them RPBE), the mean absolute error was 0.41 eV (46% of the mean size) in rev-vdW-DF2, 0.50 (55%) in r²SCAN+rVV10, 0.35 (39%) in optB88-vdW and 0.16 (18%) in RPBE. On average rev-vdW-DF2 put the 7 from the gas 0.56 eV (77%) too low, the 5 splittings on the surface 0.29 eV (31%) too low and the 3 recombinations 0.28 eV (22%) too high. In rev-vdW-DF2, 29 differences between them of over 0.2 eV (0.87 on average) were 58% off, and 86% had the right sign. So rev-vdW-DF2 missed our pass mark (0.2 eV and 25%, with differences under 50% off and 85% right in sign). RPBE met it. Trends between faces are barely tested. No measured case had a halogen, a precursor or a large ligand, or was on Mo or a silicide.", "In all 26 whole reactions that were checked against tabulated enthalpies (of metal halides, carbonyls and RuO₄), all four methods put the way from the gaseous precursor to the film too far uphill, by a mean 1.6 to 1.9 eV a molecule (47% to 57% of the mean size). Their spread doesn't show this error, and how it's shared among the steps is unknown.", "A random 162 steps were searched again on PET-MAD alone, about three times as hard and from another seed. In rev-vdW-DF2 its top was over 0.1 eV lower (about 14% of a typical barrier) in 24, and that much higher in 11. Only 10 of the lower ones were converged saddles that lead to the products, and those were at most 0.5 eV lower.", "As a test of the program alone, VASP made r²SCAN+rVV10 single points on the same structures for 1099 steps of smaller fragments without spin. Its barriers differed from our DFT code's by a mean 0.004 eV (0.6% of their mean size), and by at most 0.03."], "outcome": "The top is a saddle that was converged on DFT's forces, with a negative curvature along its mode. DFT relaxations from its two sides gave the structures before and after it. Those could stop at 0.05 eV/Å, so either may be a shelf and no true minimum.", "top_above_the_reactants_eV": {"rev-vdW-DF2": 0.58, "r²SCAN+rVV10": 0.58, "optB88-vdW": 0.64, "RPBE": 0.89, "range": "0.31 eV, 46% of their mean size (0.06 eV without RPBE)"}, "reaction_energy_eV": {"rev-vdW-DF2": -0.16, "r²SCAN+rVV10": -0.28, "optB88-vdW": -0.02, "RPBE": 0.16, "range": "0.44 eV, 284% of their mean size (0.26 eV without RPBE)", "signs": "differ, but only by RPBE's"}, "rates": {"about": "By transition-state theory, at kT/h over the highest in free energy of the top and the two sides, with no tunnelling, diffusion or count of equivalent paths. Where two fragments meet, a constant is per site, and is to be multiplied by both coverages. The adsorbate's atoms vibrate harmonically on a rigid slab, with imaginary modes and those under 50 cm⁻¹ raised to that, which understates the entropy of what is loosely bound.", "°C": [200, 300, 400], "forward": {"rev-vdW-DF2_zero_point_change_to_the_top_eV": -0.04, "rev-vdW-DF2_prefactor_over_the_top_at_300_°C_per_s": "2.3e+11", "log10_rate_constant_per_s": {"rev-vdW-DF2": [5.7, 6.6, 7.3], "r²SCAN+rVV10": [5.6, 6.6, 7.3], "optB88-vdW": [5.0, 6.1, 6.8], "RPBE": [2.3, 3.9, 5.0], "range": [3.4, 2.7, 2.3], "range_without_RPBE": [0.7, 0.5, 0.5]}}, "backward": {"rev-vdW-DF2_zero_point_change_to_the_top_eV": 0.0, "rev-vdW-DF2_prefactor_over_the_top_at_300_°C_per_s": "3.5e+12", "log10_rate_constant_per_s": {"rev-vdW-DF2": [4.6, 6.0, 7.0], "r²SCAN+rVV10": [3.4, 5.0, 6.1], "optB88-vdW": [5.5, 6.7, 7.6], "RPBE": [4.7, 6.1, 7.1], "range": [2.1, 1.7, 1.5], "range_without_RPBE": [2.1, 1.7, 1.5]}}}, "in_rev-vdW-DF2": {"apart": {"Al(N(CH3)2)(CH3)*": "Al to 4 W; N to 1 W", "Al(N(CH3)2)*": "Al to 4 W; N to 1 W", "CH3*": "C to 3 W"}, "along_the_path": {"before": {"eV_against_the_top_on_the_structures_mesh": -0.09, "parting_Al1–C2_Å": 2.15, "bonded": "Al to 3 W; C to 1 W; N to 1 W"}, "top": {"eV_against_the_top_on_the_structures_mesh": 0.0, "parting_Al1–C2_Å": 2.53, "bonded": "Al to 3 W; C to 1 W; N to 1 W"}, "after": {"eV_against_the_top_on_the_structures_mesh": -0.64, "parting_Al1–C2_Å": 3.89, "bonded": "Al to 4 W; C to 3 W; N to 1 W"}}, "at_the_top": {"bonds_to_the_slab_Å": {"Al1–W(s)": [2.54, 2.71, 2.78], "C2–W(s)": [2.31], "N10–W(s)": [2.33]}, "own_bonds_Å": {"Al1–C2": 2.53, "Al1–N10": 1.92, "C6–N10": 1.48, "N10–C11": 1.48}, "bader_charge_e": -0.03, "bader_charges_e": {"Al1": 1.3, "C2": -0.45, "C6": 0.3, "N10": -1.34, "C11": 0.29}, "work_function_eV": {"clean": 5.02, "with_it": 4.1}, "d_band_centre_of_the_bonded_atoms_when_clean_eV": 0.0, "largest_move_of_a_slab_atom_Å": 0.13, "wavenumbers_cm-1": "176i 85 87 120 148 173 186 258 264 280 292 302 359 375 422 547 609 635 900 1005 1065 1092 1117 1195 1241 1338 1346 1370 1396 1406 1420 1431 1437 2539 2717 2858 2875 2898 2922 2938 2953 2979", "structure_Å": "Al1 0.00 0.00 2.10; C2 -2.13 1.37 2.20; H3 -3.11 0.97 2.52; H4 -1.47 1.12 3.09; H5 -2.18 2.48 2.33; C6 -2.00 -1.95 3.06; H7 -1.98 -1.71 4.14; H8 -2.32 -3.01 2.95; H9 -2.75 -1.31 2.57; N10 -0.67 -1.76 2.45; C11 0.28 -2.66 3.14; H12 0.04 -3.72 2.91; H13 0.22 -2.51 4.24; H14 1.31 -2.47 2.81; W(s) -0.66 -1.85 0.13; W(s) -1.58 0.78 0.03; W(s) 1.22 0.79 0.02"}}, "run_times": ["a search for a fragment's poses with the learned potential PET-MAD (78 atoms): 377 s on 16 vCPUs (AMD EPYC).", "a search for a step's saddles with the learned potential PET-MAD (78 atoms): 870 s on 16 vCPUs (Intel Xeon).", "rev-vdW-DF2 search for a saddle and its ends in our DFT code, with the learned potential PET-MAD choosing the steps, 2 runs (78 atoms): 1,121 to 3,337 s each on 16 vCPUs (AMD EPYC, Intel Xeon).", "rev-vdW-DF2 relaxation of a slab in our DFT code (64 atoms): 78 s on 16 vCPUs (Intel Xeon).", "rev-vdW-DF2 single point on a slab in our DFT code, with a search for lower electronic states, 3 runs (64 to 78 atoms): 122 to 638 s each on 16 vCPUs (AMD EPYC, Intel Xeon).", "r²SCAN+rVV10 single point on a slab in our DFT code, with a search for lower electronic states, 2 runs (64 to 78 atoms): 151 to 302 s each on 16 vCPUs (AMD EPYC, Intel Xeon).", "optB88-vdW single point on a slab in our DFT code, with a search for lower electronic states, 2 runs (64 to 78 atoms): 45 to 70 s each on 16 vCPUs (AMD EPYC).", "RPBE single point on a slab in our DFT code, with a search for lower electronic states, 2 runs (64 to 78 atoms): 29 to 45 s each on 16 vCPUs (AMD EPYC).", "searches for saddles and their ends with a learned potential, and not DFT (78 atoms): 16 s on one shared H100.", "rev-vdW-DF2 force constants of an adsorbate by finite differences in our DFT code, 3 runs (78 atoms): 837 to 1,304 s each on 16 vCPUs (AMD EPYC)."]}